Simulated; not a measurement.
{"formula": "BaPdS2", "space_group": "Cmcm", "property": "electric field gradients and quadrupole couplings", "method": {"name": "r²SCAN+rVV10", "program": "dft", "known_error": "In our tests on 74 crystals, 83 quadrupole couplings of various elements lay typically 10% from the measured ones, and within 25% four times in five, though small ones can be far off."}, "notes": ["The gradients are for atoms at rest. Vzz is the tensor's principal value of largest size. A coupling is the size of eQVzz/h, for the isotope's tabulated quadrupole moment Q (Stone, IAEA, INDC(NDS)-0833, 2021)."], "caution": "The crystal's structure or ground state is in some doubt; see the notes after the results.", "values": {"sites": {"Ba": {"Vzz_1e21_V_per_m2": -11.8, "asymmetry": 0.71, "isotope": "137Ba", "quadrupole_coupling_size_MHz": 67.5, "highest_NQR_line_MHz": 36.5}, "Pd": {"Vzz_1e21_V_per_m2": null}, "S": {"Vzz_1e21_V_per_m2": -12.7, "asymmetry": 0.18, "Vzz_axis": "at 87° to its shortest bond (to Pd)", "isotope": "33S", "quadrupole_coupling_size_MHz": 21.3, "highest_NQR_line_MHz": 10.7}}}, "structure": {"cell": {"a": 6.783, "b": 10.661, "c": 5.6}, "sites": [["Ba", "4c", 0, 0.3497, 0.25], ["Pd", "4a", 0, 0, 0], ["S", "8g", 0.2373, 0.0965, 0.25]], "relaxed_in": "r²SCAN+rVV10", "starting_structure": "a calculated one from the Materials Project"}, "ground_state": {"method": "r²SCAN+rVV10", "program": "dft", "energy_above_hull_meV_per_atom": 15, "magnetic_order": "none"}, "notes_on_the_results": {"notes": ["In 10²¹ V/m², Vzz comes out as −9.85 (asymmetry 0.37) at Pd. That isn't given as a value, since it's what is left of large parts that cancel, on which our codes have disagreed.", "By Löwdin's projections, S's p orbital along the axis of Vzz holds 1.72 electrons, and the two across it 1.47 each on average. These counts move charge from anions to cations, so they compare only between sites with like neighbours, and to about 0.03 electron. They can explain a change of tens of percent in a gradient, but no smaller one.", "The remaining notes are on the crystal's structure and ground state.", "In r²SCAN+rVV10, a gap as narrow as this crystal's is often half the real one, or less."]}, "run_times": {"this_property": ["r²SCAN+rVV10 single point with electric field gradients (8 atoms, 192 k-points): 9 s on 4 vCPUs (AMD EPYC).", "r²SCAN+rVV10 single point (8 atoms, 192 k-points): 11 s on 4 vCPUs (AMD EPYC).", "Together these used 80 vCPU-seconds."]}}